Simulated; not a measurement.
{"reaction": "GaH2(SiMe3) → GaH2 + SiMe3", "what": "Loss of SiMe3 from dihydrido(trimethylsilyl)gallium as a radical, in the gas", "ligands": {"SiMe3": "trimethylsilyl"}, "about": "Each species is calculated as one uncharged molecule in vacuum, in its lowest form found, whatever its form in a real solid, liquid or vapour. Molecules are chosen to fill series, and some have never been made.", "series": ["Loss of SiMe3 from MH2(SiMe3) as a radical, in the gas", "Loss of X from GaH2X as a radical, in the gas", "Loss of SiMe3 from Ga(SiMe3)Z2 as a radical, in the gas"], "method": {"program": "The DFT code, in Gaussian basis sets, with all electrons and scalar relativity (X2C).", "structures": "Shapes, conformers and spins were searched with the learned potential OrbMol-v2. The lowest few of each spin were then relaxed in PBE0-D3(BJ), which also gave the harmonic vibrations. That used x2c-TZVPPall on C and H, and the energies' basis on other atoms.", "energies": "Single points on those structures, each with a search for lower electronic states, in x2c-TZVPPall (quadruple zeta from K on) with added diffuse functions, and with no counterpoise correction. Open shells are unrestricted, and so is a singlet where that lowers it. Each species has the spin that is lowest in ωB97M-V, which is the main method. ωB97M(2) is a double hybrid.", "CCSD(T)": "On restricted Hartree–Fock orbitals, in x2c-TZVPPall, plus MP2's change on going to x2c-QZVPPall with added diffuse functions. Hf to Hg instead have cc-pwCVTZ-PP and cc-pwCVQZ-PP, with core potentials. The valence is correlated, with any shells just under it, and the rest is frozen. It isn't extrapolated to a complete basis.", "thermal_terms": "An ideal gas at 1 bar, of rigid rotors with PBE0-D3(BJ)'s unscaled harmonic vibrations. The entropy of modes under about 100 cm⁻¹ is damped by Grimme's formula. Only one conformer counts, so entropies and free energies of floppy molecules are rough. All the methods share these terms, and the spin–orbit shift.", "charges_and_bond_orders": "Intrinsic charges and spin populations come from the DFT code's own form of intrinsic atomic orbitals, and bond orders are Wiberg–Mayer indices in similar orbitals.", "spin_orbit_coupling": "Only degenerate radicals' first-order lowering is counted, from their PBE0 orbitals, or for a free atom from the DFT code's built-in PBE atom."}, "check_against_measurements": "This reaction counts as unchecked, as the check had too few cases like it. On 36 measured main-group bond enthalpies (nearly all to H, halogens or alkyls, and none of them to Ga or In), ωB97M-V is off by a mean of 10 kJ/mol (3.1%), and passes the marks that were set beforehand.", "check_of_the_search": "Of 139 random reactions that were searched again, with 2.5 times the effort and other random starts, 0 of 263 species and 2 of 32 saddles came out over 4 kJ/mol lower. The largest fall in a barrier was 41 kJ/mol (13%). The reaction enthalpies moved by a mean of 0.1 kJ/mol (0.04%). That leaves out 1 whose repeat hadn't ended.", "products_less_reactants": {"enthalpy_at_298_K_kJ_per_mol": {"ωB97M-V": 289.1, "PBE0-D3(BJ)": 276.8, "r²SCAN-D4": 267.6, "ωB97M(2)": 290.2, "CCSD(T)": 291.6}, "agreement": "The 5 values agree on its sign. They span 24 kJ/mol, or 8% of ωB97M-V's.", "its_parts_kJ_per_mol": {"ωB97M-V electronic energy": 298.8, "spin–orbit shift": 0.0, "PBE0-D3(BJ) zero-point energy": -11.3, "heating to 298 K": 1.7}, "PBE0-D3(BJ)_entropy_at_298_K_J_per_mol_K": 146, "ωB97M-V_Gibbs_energy_at_1_bar_kJ_per_mol": {"298 K": 246, "500 K": 215, "700 K": 185}, "D3(BJ)_dispersion's_part_of_PBE0's_value_kJ_per_mol": 7.7}, "the_broken_bond_in_PBE0-D3(BJ)": {"ligand": "SiMe3", "distances_Å": {"Ga–Si": 2.412}, "bond_order": 0.94, "relaxed_force_constant_N_per_m": 132, "ligand's_intrinsic_charge_e": 0.02, "ligand's_Bader_charge_e": 0.01, "electronic_energy_to_part_the_unrelaxed_fragments_kJ_per_mol": 288, "their_relaxation_afterwards_kJ_per_mol": {"the rest": -2, "the ligand": -1}}, "ceilings_on_the_rate": {"method": "A rough ceiling, as no path was searched: the equilibrium constant, times the rate at which the two products would rejoin if every collision of hard spheres 5 Å across did so, and at most kT/h. A barrier to rejoining, a change of spin or the need to line up makes the real rate lower, perhaps by powers of ten. It's the forward rate alone, in the high-pressure limit, so a small molecule at a reactor's pressure can be far slower, and a surface far faster. The rates aren't checked against measurements, and an error of 10 kJ/mol changes one 8-fold at 300 °C. The methods share their entropies, whose error can be tenfold too, and isn't in the spread.", "200 °C": {"log10_of_the_rate_per_s": {"ωB97M-V": -14.4, "PBE0-D3(BJ)": -13.0, "r²SCAN-D4": -12.0, "ωB97M(2)": -14.5, "CCSD(T)": -14.6}, "spread_across_methods_in_powers_of_ten": 2.6, "in_ωB97M-V": {"set_by": "the products' parting", "ΔH_kJ_per_mol": 287, "log10_of_the_prefactor_of_exp(−ΔH/RT)_per_s": 17.4}}, "300 °C": {"log10_of_the_rate_per_s": {"ωB97M-V": -8.8, "PBE0-D3(BJ)": -7.7, "r²SCAN-D4": -6.9, "ωB97M(2)": -8.9, "CCSD(T)": -9.0}, "spread_across_methods_in_powers_of_ten": 2.2, "in_ωB97M-V": {"set_by": "the products' parting", "ΔH_kJ_per_mol": 286, "log10_of_the_prefactor_of_exp(−ΔH/RT)_per_s": 17.3}}, "400 °C": {"log10_of_the_rate_per_s": {"ωB97M-V": -4.9, "PBE0-D3(BJ)": -4.0, "r²SCAN-D4": -3.3, "ωB97M(2)": -5.0, "CCSD(T)": -5.1}, "spread_across_methods_in_powers_of_ten": 1.9, "in_ωB97M-V": {"set_by": "the products' parting", "ΔH_kJ_per_mol": 285, "log10_of_the_prefactor_of_exp(−ΔH/RT)_per_s": 17.2}}}, "species": [{"species": "GaH2(SiMe3)", "name": "dihydrido(trimethylsilyl)gallium", "formula": "C3H11GaSi", "spin": "singlet", "starts_relaxed": {"by the learned potential": 24, "by DFT, until clearly higher": 1}, "in_PBE0-D3(BJ)": {"bonds_to_the_centre": [{"ligand": "H", "count": 2, "distances_Å": {"Ga–H": 1.568}, "bond_order": 0.95, "relaxed_force_constant_N_per_m": 211, "ligand's_intrinsic_charge_e": -0.15}, {"ligand": "SiMe3", "count": 1, "distances_Å": {"Ga–Si": 2.412}, "bond_order": 0.94, "relaxed_force_constant_N_per_m": 132, "ligand's_intrinsic_charge_e": 0.02}], "angles_degrees": {"H–Ga–H": [115], "H–Ga–Si": [122, 123]}, "centre's_charge_e": {"intrinsic": 0.29, "Bader": 0.81}, "dipole_moment_D": 1.34, "highest_filled_level_eV": -6.84, "orbital_gap_eV": 5.02, "zero_point_energy_kJ_per_mol": 325.2, "entropy_at_298_K_J_per_mol_K": 415, "strongest_harmonic_infrared_bands_[cm⁻¹,km/mol]": [[539, 72], [766, 314], [856, 95], [871, 80], [1921, 558]], "atoms_Å": "Ga 0.000 0.000 0.000; H -1.247 0.284 -0.906; H 0.444 1.200 0.904; C 2.076 -2.403 1.587; Si 1.173 -2.107 -0.036; C -0.014 -3.533 -0.352; C 2.438 -2.059 -1.433; H 2.779 -1.595 1.800; H 1.379 -2.467 2.425; H 2.640 -3.340 1.548; H -0.554 -3.397 -1.291; H 0.533 -4.478 -0.410; H -0.752 -3.624 0.448; H 2.985 -3.006 -1.471; H 1.961 -1.912 -2.404; H 3.168 -1.260 -1.290"}}, {"species": "GaH2", "name": "gallium dihydride", "formula": "H2Ga", "spin": "doublet", "⟨S²⟩_in_ωB97M-V": 0.752, "starts_relaxed": {"by the learned potential": 8, "by DFT, until clearly higher": 3}, "in_PBE0-D3(BJ)": {"bonds_to_the_centre": [{"ligand": "H", "count": 2, "distances_Å": {"Ga–H": 1.58}, "bond_order": 0.95, "relaxed_force_constant_N_per_m": 196, "ligand's_intrinsic_charge_e": -0.14}], "angles_degrees": {"H–Ga–H": [121]}, "centre's_charge_e": {"intrinsic": 0.29, "Bader": 0.75}, "centre's_intrinsic_spin_population": 0.84, "dipole_moment_D": 0.19, "highest_filled_level_eV": -5.59, "orbital_gap_eV": 3.2, "zero_point_energy_kJ_per_mol": 26.4, "entropy_at_298_K_J_per_mol_K": 225, "strongest_harmonic_infrared_bands_[cm⁻¹,km/mol]": [[737, 116], [1803, 93], [1872, 370]], "atoms_Å": "Ga 0.000 0.000 0.000; H -1.482 -0.367 0.408; H 0.833 -0.936 -0.963"}}, {"species": "SiMe3", "name": "trimethylsilyl radical", "formula": "C3H9Si", "smiles": "C[Si](C)C", "spin": "doublet", "⟨S²⟩_in_ωB97M-V": 0.751}], "run_times": ["search over shapes, conformers and spins, with the learned potential OrbMol-v2, 3 runs (3 to 16 atoms): 19 to 39 s each on 4 vCPUs (AMD EPYC).", "PBE0-D3(BJ) relaxations and vibrations, in the DFT code (16 atoms): 96 s on 8 vCPUs (AMD EPYC).", "single points in four functionals, with PBE0's charges and bond orders, in the DFT code (16 atoms): 92 s on 8 vCPUs (AMD EPYC).", "PBE0-D3(BJ) relaxations and vibrations, in the DFT code, 2 runs (3 to 13 atoms): 36 to 53 s each on 4 vCPUs (AMD EPYC).", "single points in four functionals, with PBE0's charges and bond orders, in the DFT code, 2 runs (3 to 13 atoms): 19 to 38 s each on 4 vCPUs (AMD EPYC).", "CCSD(T) in a triple-zeta basis, and MP2 in a quadruple-zeta one, in the DFT code, 2 runs (13 to 16 atoms): 49 to 104 s each on 16 vCPUs (AMD EPYC).", "CCSD(T) in a triple-zeta basis, and MP2 in a quadruple-zeta one, in the DFT code (3 atoms): 11 s on 4 vCPUs (AMD EPYC).", "PBE0-D3(BJ) single points of the two unrelaxed fragments, in the DFT code (3 atoms): 8 s on 4 vCPUs (AMD EPYC)."]}